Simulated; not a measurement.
{"formula": "Ta2VRu", "space_group": "P4/mmm", "property": "orbital make-up of the electronic states", "method": {"name": "r²SCAN, with Löwdin's projections of the states", "program": "our DFT code", "known_error": "In our tests on 61 crystals, our DFT code and VASP agreed within 0.05 eV on a centre and 1 point on a share nine times in ten, but another choice of orbitals often changes a share by 10 to 60% of itself, and typically moves a centre by 0.1 eV, or by 0.3 for an early metal's d and 0.7 for a metal's p."}, "notes": ["Our DFT code projects the states on free atoms' orbitals, made orthogonal by Löwdin's method, and our own script averages over energy, so counts and shares are approximate.", "A shell's centre is the mean energy of the middle 80% of its filled states, over all its element's atoms, and its marks are the means around their 10% and 90% points. Its count includes its share of the bonds, so a formally empty shell has one too.", "Energies are from the Fermi level, and states are counted down to −12 eV, or −17 for Ta 5d and V 3d. A shell may have gaps between its marks, so its centre is a mean and needn't be a level. Weight in a distant band can pull a mark far out, and the centre too.", "Densities of states are of both spins, and are converged to about 5%, except beside narrow peaks and in dips. Those at the Fermi level are averaged over about 0.1 eV, so beside a steep edge they take in its tail.", "The rest of the states lies in shells that aren't named, such as most elements' outer s, or in no orbital, as between the atoms. Most metals' empty p shells aren't projected on, so their neighbours' counts and shares take in part of that weight.", "These states are calculated without spin–orbit coupling, which would split Ta 5d."], "structure": {"cell": {"a": 4.457, "c": 3.132}, "sites": [["Ta", "2e", 0, 0.5, 0.5], ["V", "1a", 0, 0, 0], ["Ru", "1c", 0.5, 0.5, 0]], "relaxed_in": "r²SCAN", "starting_structure": "a calculated one from the Open Quantum Materials Database"}, "values": {"filled_shells": {"Ta 5d": {"electrons_per_atom": 3.9, "centre_eV": -2.53, "lower_mark_eV": -4.7, "upper_mark_eV": -0.6}, "V 3d": {"electrons_per_atom": 4.0, "centre_eV": -1.36, "lower_mark_eV": -3.6, "upper_mark_eV": -0.3}, "Ru 4d": {"electrons_per_atom": 7.2, "centre_eV": -3.36, "lower_mark_eV": -4.9, "upper_mark_eV": -1.7}}, "states_at_the_fermi_level_per_eV_per_atom": 0.48, "mean_states_per_eV_per_atom_in_ranges_from_the_fermi_level": {"−1.5 to 0 eV": 0.98, "−0.3 to 0 eV": 0.6, "0 to 0.3 eV": 0.58, "0 to 1.5 eV": 0.76}, "shares_at_the_fermi_level_percent": {"V 3d": 46, "Ta 5d": 28, "Ru 4d": 11, "the rest": 16}, "states_at_the_fermi_level_per_eV_per_atom_of_its_element": {"Ta 5d": 0.27, "V 3d": 0.89, "Ru 4d": 0.21}}, "ground_state": {"method": "r²SCAN", "program": "our DFT code", "energy_above_hull_meV_per_atom": 14, "magnetic_order": "none"}, "notes_on_the_results": {"notes": ["Within 1.5 eV of the Fermi level the density of states, per eV and atom and averaged over about 0.1 eV, is highest (1.51) at −0.60 eV. It stays above half of that from −1.38 to −0.23 eV. Within 1.5 eV of the Fermi level it is lowest (0.45) at +0.50 eV.", "The remaining notes are on the crystal's structure and ground state.", "The crystal lies 14 meV per atom above another structure of this formula, one from OQMD in space group P4/mmm too but with its atoms arranged differently."]}, "run_times": {"this_property": ["Our DFT code, r²SCAN single point with density of states (4 atoms, 704 k-points, 4,725-point k-mesh for the density of states): 37 s on 4 vCPUs (Intel Xeon)."]}}